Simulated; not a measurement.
{"film": "amorphous In–Ga oxide (In:Ga = 1:2)", "defect": "an oxygen vacancy", "method": "Plane-wave PAW DFT in VASP 6.6.1, with the potentials In_d, Ga_d_GW, Zn, O and H, at 450 eV, in a periodic amorphous cell of about 72 metal atoms, made self-consistent at the one k-point (¼, ¼, ¼). Each run begins with a rough one in PBEsol, which in a charged cell gives a BRMIX warning, as it starts from neutral atoms. Every run is a single point at a structure that r²SCAN relaxed in our DFT code, in a cell that a learned potential had quenched. A defect's structure is a minimum from a search about one site. It needn't be the lowest there, nor its charge the stable one. The cell has one defect for about 100 O, and a uniform background cancels any charge. Its O are matched to the perfect film's by the least movement, which also names any vacant site, and a distance from the defect is from the nearest of that site and its H. The O K edge is the absorption of X-rays by one O's 1s electron, in the dipole approximation, as the mean of three polarisations. The cell is made self-consistent, without spin, with a whole 1s electron or half of one taken from that O and from the cell, in the meta-GGA r²SCAN or LAK. With that density held, the empty levels are found at four special k-points. A line's energy is its level, plus the cost in total energy of the whole hole in the same functional, plus one constant for each method, which puts crystalline ZnO's highest peak at 537.6 eV, the median of seven published spectra, which span 1.1 eV. Lines are Gaussians, 1 eV wide at half height, and there are no vibrations or excitations of a second electron. Everything is for 528 to 548 eV. The edge is where the cross-section first reaches 0.25 Mb, the mean energy is weighted by it, and a peak is a maximum that stands out by 3% of the highest. An initial-state shift is the depth of r²SCAN's 1s level with no hole, less the mean in the perfect cell. For that, the levels of the half of the atoms that lie furthest from the defect are aligned with the perfect cell's. The O is the hydroxyl's, or at a vacancy the one within 4 Å whose level the vacancy changes most, up or down. It's compared with the O at the same site of the perfect film. A film's spectrum would be the mean over all its O. The initial-state shifts aren't corrected for the charged defect's periodic images or background. In, Ga and Zn count as bonded to O within 2.65, 2.35 and 2.5 Å, and to H within 2.45, 2.2 and 2.25, and H to O within 1.3.", "film's_making": "The film is modelled by 8 cubic, periodic and stoichiometric cells of 180 atoms, with no surface and no hydrogen of their own. A learned potential cooled each from a melt, at 10 K/ps from 1,900 to 700 K, at no pressure. r²SCAN relaxed the cells to zero pressure, though a cube keeps a shear stress of about 1 GPa, and aged them: it put a vacancy (neutral, and +2) or a proton at each O, or a hydride beside each metal atom, relaxed, undid that and relaxed again, and kept any form that was over 0.04 eV lower with no O–O or metal–metal bond. A wider search can still find lower ones. A sputtered or ALD film isn't made so, and its structure may differ.", "known_errors": "At three sites in r²SCAN with a whole hole, a 3×3×3 mesh in place of the four k-points changed the cross-section by 1% on average, and moved the edge and peaks by at most 0.1 eV, though a faint peak can come or go. No larger cell was tried, and no second code has repeated a spectrum.", "lab_check": "Six measured peaks of crystalline β-Ga₂O₃, In₂O₃ and Mg(OH)₂ were compared with our nearest ones. On the scale that we had fixed beforehand, from the highest peaks of ZnO and MgO, r²SCAN's with a whole hole were 1.0 eV off on average, or 30% of the peaks' spacing, which misses our bar of 15%. That matched different peaks of MgO, so after seeing the spectra we set the scale here on ZnO alone. On it the miss is 0.5 eV (15%) with a whole hole in either functional, which is no fresh test. Half a hole does as well on the oxides, but gives no separate first peak in the hydroxide. The heights weren't checked, and we found no measured spectrum of a film like these or of a defect.", "series": "O K edges: oxygen vacancies in amorphous In–Ga oxide (In:Ga = 1:2)", "cell": {"name": "cell 3, site 88", "atoms_with_no_defect": "In24 Ga48 O108", "side_Å": 12.97, "film's_density_g/cm³": 5.82}, "charge": "+2", "metals_about_the_vacant_site_in_the_perfect_film": "In3Ga", "atoms_within_4_Å_of_the_defect_or_described_below,_by_their_numbers_in_this_cell,_xyz_in_Å": "the vacant site: 0.00 0.00 0.00; O 176: -0.56 -0.04 -2.02; Ga 46: -1.61 -0.73 1.40; In 17: -0.80 1.84 -1.08; O 88: -2.06 0.84 0.53; In 0: 1.88 -0.90 -1.12; O 73: 2.36 -0.19 0.77; In 5: 1.62 1.60 1.49; O 116: -1.93 -1.92 -0.03; O 159: -0.15 -1.30 2.46; Ga 41: -1.53 -1.63 -1.78; O 81: 0.78 2.77 0.08; O 140: 1.31 -2.69 0.07; O 76: -0.36 2.01 2.38; O 125: 2.71 1.09 -1.55; O 151: 0.07 -2.58 -2.24; O 161: 0.55 2.85 -2.44; O 89: 1.75 -0.59 -3.33; Ga 64: 0.05 -0.04 -3.85; In 16: 0.93 -3.09 2.14; O 174: -1.93 3.37 0.00; O 111: 1.75 0.76 3.42", "O": "atom 176", "is": "the most changed O within 4 Å", "neighbours_(and_how_many_O_each_metal_has)": "Ga at 1.88 Å (4 O), Ga at 1.93 Å (4 O), In at 2.12 Å (6 O)", "from_the_defect_Å": 2.1, "in_the_perfect_film": "Ga at 1.84 Å (4 O), Ga at 1.84 Å (4 O), In at 2.14 Å (7 O)", "moved_from_there_Å": 0.75, "initial-state_shift_in_r²SCAN_eV": 0.66, "of_which_the_change_from_the_perfect_film_eV": 0.77, "absorption_in_the_perfect_film": {"cross-section_in_Mb_at_every_0.5_eV_from_528_eV": {"r²SCAN, whole hole": "0.00 0.00 0.00 0.00 0.00 0.00 0.01 0.02 0.07 0.17 0.35 0.73 1.08 1.04 0.83 0.70 0.65 0.72 0.89 0.96 0.98 1.00 0.88 0.74 0.64 0.60 0.61 0.57 0.51 0.45 0.38 0.35 0.40 0.41 0.39 0.34 0.28 0.25 0.25 0.26 0.28", "r²SCAN, half a hole": "0.00 0.00 0.00 0.00 0.00 0.01 0.02 0.05 0.10 0.17 0.33 0.59 0.81 0.88 0.77 0.69 0.68 0.78 0.88 0.98 1.17 1.26 1.17 1.01 0.87 0.81 0.79 0.76 0.69 0.57 0.50 0.50 0.52 0.51 0.48 0.40 0.33 0.31 0.31 0.32 0.32", "LAK, whole hole": "0.00 0.00 0.00 0.00 0.00 0.00 0.01 0.03 0.07 0.16 0.34 0.70 1.03 1.02 0.83 0.70 0.65 0.71 0.86 0.92 0.93 0.95 0.85 0.71 0.62 0.58 0.59 0.56 0.51 0.45 0.38 0.35 0.39 0.41 0.39 0.33 0.28 0.24 0.24 0.26 0.27"}, "peaks_in_eV_(and_Mb)": {"r²SCAN, whole hole": "534.2 (1.10), 538.3 (1.01), 544.4 (0.41)", "r²SCAN, half a hole": "534.4 (0.89), 538.4 (1.27)", "LAK, whole hole": "534.2 (1.06), 538.3 (0.95), 544.4 (0.41)"}, "edge_eV": {"r²SCAN, whole hole": 532.78, "r²SCAN, half a hole": 532.79, "LAK, whole hole": 532.8}, "mean_energy_eV": {"r²SCAN, whole hole": 538.83, "r²SCAN, half a hole": 539.31, "LAK, whole hole": 538.84}}, "absorption_with_the_defect": {"cross-section_in_Mb_at_every_0.5_eV_from_528_eV": {"r²SCAN, whole hole": "0.00 0.00 0.00 0.00 0.00 0.00 0.00 0.03 0.08 0.23 0.56 0.98 1.23 1.25 1.09 0.83 0.65 0.60 0.61 0.74 0.83 0.80 0.79 0.68 0.55 0.50 0.50 0.48 0.45 0.40 0.36 0.32 0.31 0.33 0.34 0.31 0.32 0.35 0.36 0.35 0.36", "r²SCAN, half a hole": "0.00 0.00 0.00 0.00 0.00 0.00 0.02 0.06 0.15 0.29 0.52 0.79 0.98 1.14 1.17 1.02 0.83 0.72 0.77 0.90 0.94 0.97 0.99 0.88 0.76 0.70 0.67 0.64 0.58 0.52 0.46 0.41 0.40 0.41 0.37 0.36 0.38 0.39 0.39 0.41 0.40", "LAK, whole hole": "0.00 0.00 0.00 0.00 0.00 0.00 0.01 0.04 0.10 0.26 0.60 0.99 1.19 1.20 1.05 0.81 0.64 0.58 0.60 0.71 0.79 0.76 0.74 0.64 0.53 0.48 0.47 0.46 0.45 0.41 0.37 0.33 0.31 0.32 0.32 0.30 0.30 0.34 0.35 0.34 0.36"}, "peaks_in_eV_(and_Mb)": {"r²SCAN, whole hole": "534.3 (1.27), 538.0 (0.83)", "r²SCAN, half a hole": "534.8 (1.19), 538.8 (0.99)", "LAK, whole hole": "534.2 (1.22), 538.0 (0.79)"}, "edge_eV": {"r²SCAN, whole hole": 532.55, "r²SCAN, half a hole": 532.39, "LAK, whole hole": 532.49}, "mean_energy_eV": {"r²SCAN, whole hole": 538.58, "r²SCAN, half a hole": 538.88, "LAK, whole hole": 538.55}}, "change_from_the_perfect_film_eV": {"edge": {"r²SCAN, whole hole": -0.23, "r²SCAN, half a hole": -0.4, "LAK, whole hole": -0.31}, "mean energy": {"r²SCAN, whole hole": -0.25, "r²SCAN, half a hole": -0.43, "LAK, whole hole": -0.29}}, "run_times": ["r²SCAN ground state, with core levels and field gradients, in VASP, 2 runs (179 to 180 atoms): 512 to 1,068 s each on 16 vCPUs (AMD EPYC, Intel Xeon).", "r²SCAN single point with a core hole, and its absorption at that density, in VASP, 2 runs (179 to 180 atoms): 1,675 to 2,907 s each on 16 vCPUs (AMD EPYC, Intel Xeon).", "r²SCAN single point with half a core hole, and its absorption at that density, in VASP, 2 runs (179 to 180 atoms): 1,603 to 3,176 s each on 16 vCPUs (AMD EPYC, Intel Xeon).", "LAK single point with a core hole, and its absorption at that density, in VASP, 2 runs (179 to 180 atoms): 3,458 to 3,524 s each on 16 vCPUs (Intel Xeon).", "LAK ground state, with core levels and field gradients, in VASP, 2 runs (179 to 180 atoms): 976 to 1,001 s each on 16 vCPUs (AMD EPYC, Intel Xeon)."]}